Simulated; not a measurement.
{"formula": "MnF3", "space_group": "P321", "property": "refractive index and optical absorption", "method": {"name": "r²SCAN+U by independent particles, moved to HSE06's gap, without excitons, local fields, phonons or spin–orbit coupling", "program": "dft", "known_error": "We have no test on magnets, and in our tests on 54 other crystals with direct gaps over 1.2 eV, it missed the refractive index measured below the gap by 3% on average."}, "notes": ["The onsets share the error of HSE06's gap. In our tests on 44 magnetic insulators of 3d metals, HSE06 missed the measured gap, mostly an edge of absorption, by 0.7 eV on average, and was usually too wide.", "The remaining notes are on the crystal's structure and ground state.", "In our tests on five chlorides and bromides, the gap in r²SCAN with a U was up to 1.5 eV too narrow. We have tested no fluoride, whose gap may be several eV too narrow.", "r²SCAN+U can choose the wrong magnetic order, or give one to a crystal that really has none."], "caution": "Some of these results are doubtful; see the notes after them.", "structure": {"cell": {"a": 8.404, "c": 4.613}, "sites": [["Mn", "3e", 0.3328, 0, 0], ["Mn", "3f", 0.664, 0, 0.5], ["F", "6g", 0.0974, 0.5559, 0.2603], ["F", "6g", 0.1141, 0.8751, 0.2639], ["F", "6g", 0.2034, 0.4324, 0.7735]], "relaxed_in": "r²SCAN+U (U = 1.7 eV on Mn)", "starting_structure": "a calculated one from the Materials Project"}, "values": {"refractive_index_at_long_wavelengths": 1.76, "electronic_permittivity": 3.09, "refractive_index_at_589_nm": 1.86, "refractive_index_at_589_nm_by_polarisation": {"across c": 1.83, "along c": 1.92}, "birefringence_at_long_wavelengths": 0.061, "birefringence_at_589_nm": 0.083, "abbe_number": null, "onset_of_direct_absorption_at_1_per_μm_eV": 2.61, "onset_above_band_gap_eV": 0.02, "onset_of_direct_absorption_at_10_per_μm_eV": 3.16, "direct_absorption_at_589_nm_per_μm": 0, "efficiency_of_an_ideal_solar_cell_0.5_μm_thick_by_direct_absorption_percent": 8.4}, "ground_state": {"method": "r²SCAN+U", "program": "dft", "energy_above_hull_meV_per_atom": 19, "magnetic_order": "ferromagnetic"}, "notes_on_the_results": {"notes": ["Every transition is moved up by 1.72 eV, which makes the least direct gap 2.59 eV, as in HSE06. That is also its band gap.", "The transition across r²SCAN+U's least direct gap, at H, is weak: its Kane energy 2|p|²/m is 0.05 eV, as a mean over polarisations (0.00 across c and 0.15 along c). No transition at that point up to 3.0 eV higher has a mean Kane energy of 1 eV.", "Some polarisation reaches 1 per μm at 2.59 eV, and at 3.09 eV all of them do, a spread of 0.50 eV. By axis, it is first reached at 2.96 eV across c and 2.59 eV along c. In between, the strongest absorption falls back to 0.52 per μm, at 2.92 eV.", "Up to 10 eV, the mean ε₂, smoothed by 0.1 eV, has 5 peaks, of which the lowest in energy and the most prominent are 3.0 at 3.5 eV, 2.3 at 4.2 eV, 1.0 at 5.8 eV and 3.0 at 8.5 eV.", "The mean index rises by 0.1395 from 656 to 486 nm, for an Abbe number of 6.2, which doesn't count, since the crystal absorbs at or near those wavelengths.", "Sunlight (AM1.5G) offers 5.1 mA/cm² above the band gap of 2.59 eV, of which a film 500 nm thick on a mirror, with no reflection at its front, absorbs 4.0. With only the radiative loss of a perfect absorber with that gap, a film's efficiency would be 8.4%. That is as uncertain as the absorption near the edge.", "The shift exceeds the gap that it corrects, so the strength of the absorption near the edge is uncertain. Where that absorption is strong, the index is uncertain too, even at long wavelengths. In a magnet one shift for all transitions is crude, and those within an ion's own shell, which colour many such crystals, are missing.", "The remaining notes are on the crystal's structure and ground state.", "The crystal lies 19 meV per atom above another structure of this formula, a measured one (COD 2310706) in space group C2/c.", "The gap depends on the magnetic order: on the k-points of the final runs in r²SCAN+U, an order with opposed spins at +13.6 meV per Mn has a gap about 0.4 eV wider than the given order's."]}, "run_times": {"this_property": ["HSE06 single point with band energies (24 atoms, 36 k-points, bands at 3 k-points, spin-polarised): 92 s on 16 vCPUs (AMD EPYC).", "r²SCAN+U single point with independent-particle optics (24 atoms, 180 k-points, 45-point k-mesh for the optics, 215 bands, k·p interpolation between the k-points, spin-polarised): 70 s on 16 vCPUs (AMD EPYC).", "r²SCAN+U single point with independent-particle optics (24 atoms, 180 k-points, 1 k-point for the optics, 60 empty bands, spin-polarised): 85 s on 16 vCPUs (AMD EPYC).", "Together these used 66 vCPU-minutes."]}}